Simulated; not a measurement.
{"formula": "Ba2YInTe5", "space_group": "Cmc2_1", "property": "Pockels effect", "method": {"name": "r²SCAN perturbation theory for χ⁽²⁾, the Raman tensors and the Born charges, and r²SCAN+rVV10 finite displacements for the vibrations at Γ, in a clamped cell at 0 K and at low optical frequency", "program": "The DFT code, with our own scripts for combining those by Veithen, Gonze and Ghosez's formula", "known_error": "In our tests on three crystals whose gaps in r²SCAN are under 1.5 eV, CdSe's r was 0.9 times the measured one, GaAs's 1.4 times, and CuCl's had the wrong sign."}, "notes": ["r is in Voigt's notation, with x, y and z along a, b and c. Symmetry gives the entries that aren't listed, and all change sign in the inverted crystal.", "Each largest value is over all polarisations of the light and directions of the field. The field's sense, which isn't given, is the one that makes r positive, and its parts' signs follow that.", "A field E changes the refractive index n by −n³rE/2.", "The values leave out spin–orbit coupling.", "The remaining notes are on the crystal's structure and ground state.", "Without spin–orbit coupling, a narrow gap in r²SCAN+rVV10 of a compound of Sb, Te, Hg or Tl can be too wide as well as too narrow.", "With spin–orbit coupling a gap in r²SCAN+rVV10 is usually too narrow, so it needn't be nearer the real one than the gap without."], "values": {"largest_r_pm_per_V": 5.42, "largest_n3r_pm_per_V": 120, "largest_n3r_over_the_permittivity_along_the_field_pm_per_V": 8.34, "of_the_largest_r": {"light_polarised": "at θ = 56° from z and φ = 0° from x", "field": "at θ = 54° from z and φ = 0° from x", "electrons_part_pm_per_V": 4.96, "ions_part_pm_per_V": 0.47, "clamped_permittivity_along_the_field": 14.4, "vibrations_that_give_most": [{"frequency_cm-1": 157, "part_pm_per_V": -0.67, "kinetic_energy": "52% on Te and 48% on In"}, {"frequency_cm-1": 102, "part_pm_per_V": 0.53, "kinetic_energy": "49% on Ba and 48% on Te"}]}, "r_pm_per_V": {"r13": 4.79, "r51": 4.7, "r23": -1.91, "r42": -1.88, "r33": -0.2}, "electrons_parts_pm_per_V": {"r13": 4.26, "r51": 4.4, "r23": -1.23, "r42": -1.13, "r33": -0.36}, "ions_parts_pm_per_V": {"r13": 0.54, "r51": 0.3, "r23": -0.68, "r42": -0.75, "r33": 0.16}, "refractive_indices_for_light_polarised": {"along a": 2.82, "along b": 2.653, "along c": 2.773}}, "structure": {"cell": {"a": 4.545, "b": 20.228, "c": 14.189}, "sites": [["Ba", "4a", 0, 0.1191, 0], ["Ba", "4a", 0, 0.1304, 0.3663], ["Y", "4a", 0, 0.2088, 0.6642], ["In", "4a", 0, 0.444, 0.249], ["Te", "4a", 0, 0.049, 0.6316], ["Te", "4a", 0, 0.2922, 0.0207], ["Te", "4a", 0, 0.3097, 0.3174], ["Te", "4a", 0, 0.3563, 0.681], ["Te", "4a", 0, 0.4956, 0.921]], "relaxed_in": "r²SCAN+rVV10", "starting_structure": "a measured one from the Crystallography Open Database"}, "ground_state": {"method": "r²SCAN+rVV10", "program": "dft", "energy_above_hull_meV_per_atom": 0, "magnetic_order": "none"}, "notes_on_the_results": {"notes": ["The electrons' response keeps r²SCAN's own gap, which is about 1.1 eV on its k-mesh, though a mesh can miss the band edges. The cell is clamped, as above its acoustic resonances, so the part that a piezoelectric strain adds is left out.", "The product n³r is largest for about the same light and field as r.", "The ratio of n³r to the clamped permittivity along the field is largest for about the same light and field as r."]}, "run_times": {"this_property": ["r²SCAN DFPT Raman tensors and χ⁽²⁾ with their ground state (18 atoms, 50 k-points, 484-point k-mesh for the density and further k-points of its own for the field's response): 17 min on 32 vCPUs (Intel Xeon).", "r²SCAN+rVV10 finite-difference Γ-point phonons with their ground state (18 atoms, 40 k-points): 9.2 min on 16 vCPUs (Intel Xeon).", "r²SCAN DFPT permittivity and Born charges with their ground state (18 atoms, 40 k-points, 360-point k-mesh for the density and further k-points of its own for the field's response): 3.8 min on 16 vCPUs (AMD EPYC).", "Together these used 13 vCPU-hours."]}}